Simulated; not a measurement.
{"formula": "C12H16Cd5Cl2N28O2", "space_group": "P-1", "property": "orbital make-up of the electronic states", "method": {"name": "r²SCAN+rVV10, with Löwdin's projections of the states", "program": "our DFT code", "known_error": "In our tests on 61 crystals, our DFT code and VASP agreed within 0.05 eV on a centre and 1 point on a share nine times in ten, but another choice of orbitals often changes a share by 10 to 60% of itself, and typically moves a centre by 0.1 eV, or by 0.3 for an early metal's d and 0.7 for a metal's p."}, "notes": ["Our DFT code projects the states on free atoms' orbitals, made orthogonal by Löwdin's method, and our own script averages over energy, so counts and shares are approximate.", "A shell's centre is the mean energy of the middle 80% of its filled states, over all its element's atoms, and its marks are the means around their 10% and 90% points. Its count includes its share of the bonds, so a formally empty shell has one too.", "What a shell has below the lowest energy that is counted, as in the 2s bands of N, O and F, is left out, so its count can be short.", "In our tests against measurement (in arXiv:1505.05245 and arXiv:2007.11150), r²SCAN put the d states of Zn and Cd 1.6 to 3.2 eV too high.", "Energies are from the valence-band top, and states are counted down to −12 eV, or −17 for Cd 4d. A shell may have gaps between its marks, so its centre is a mean and needn't be a level. Weight in a distant band can pull a mark far out, and the centre too.", "The shares of the highest filled and the lowest empty state are means over any states that are degenerate with them. Those within 0.3 eV can differ, since a flatter band nearby can outweigh that state.", "The rest of the states lies in shells that aren't named, such as most elements' outer s, or in no orbital, as between the atoms. Most metals' empty p shells aren't projected on, so their neighbours' counts and shares take in part of that weight.", "The remaining notes are on the crystal's structure and ground state.", "r²SCAN makes azides too stable beside N₂. So an azide can seem stable though the real one would release energy by giving off N₂.", "The gap in r²SCAN+rVV10 is typically 20 to 30% too narrow, by our tests."], "structure": {"cell": {"a": 7.902, "b": 8.332, "c": 13.236, "alpha": 93.73, "beta": 107.55, "gamma": 108.66}, "sites": [["Cd", "1a", 0, 0, 0], ["Cd", "2i", 0.0419, 0.4908, 0.6414], ["Cd", "2i", 0.5019, 0.3061, 0.1025], ["C", "2i", 0.0533, 0.1813, 0.7796], ["C", "2i", 0.1097, 0.9475, 0.3079], ["C", "2i", 0.275, 0.4693, 0.2423], ["C", "2i", 0.2895, 0.9046, 0.3347], ["C", "2i", 0.4238, 0.7013, 0.4092], ["C", "2i", 0.4441, 0.6181, 0.3099], ["O", "2i", 0.265, 0.7578, 0.3864], ["N", "2i", 0.01, 0.7132, 0.8315], ["N", "2i", 0.0975, 0.4264, 0.2442], ["N", "2i", 0.0982, 0.248, 0.122], ["N", "2i", 0.1182, 0.1633, 0.8822], ["N", "2i", 0.1583, 0.3344, 0.7669], ["N", "2i", 0.2663, 0.3072, 0.932], ["N", "2i", 0.2776, 0.3584, 0.1661], ["N", "2i", 0.2898, 0.4093, 0.8633], ["N", "2i", 0.2999, 0.9924, 0.7151], ["N", "2i", 0.3131, 0.005, 0.0751], ["N", "2i", 0.3106, 0.8596, 0.7233], ["N", "2i", 0.3225, 0.7196, 0.7308], ["N", "2i", 0.3475, 0.882, 0.0516], ["N", "2i", 0.3777, 0.7586, 0.0317], ["H", "2i", 0.0699, 0.9575, 0.3797], ["H", "2i", 0.1386, 0.0729, 0.2831], ["H", "2i", 0.3211, 0.8799, 0.2614], ["H", "2i", 0.4107, 1.0137, 0.3892], ["H", "2i", 0.4012, 0.6103, 0.4638], ["H", "2i", 0.4346, 0.424, 0.6624], ["H", "2i", 0.4829, 0.7133, 0.2599], ["H", "2i", 0.4448, 0.189, 0.549], ["Cl", "2i", 0.1018, 0.3329, 0.492]], "relaxed_in": "r²SCAN+rVV10", "starting_structure": "a measured one from the Crystallography Open Database"}, "values": {"filled_shells": {"Cd 4d": {"electrons_per_atom": 10.0, "centre_eV": -6.8, "lower_mark_eV": -7.8, "upper_mark_eV": -5.2}, "C 2p": {"electrons_per_atom": 2.7, "centre_eV": -5.39, "lower_mark_eV": -9.9, "upper_mark_eV": -2.1}, "O 2p": {"electrons_per_atom": 4.5, "centre_eV": -4.0, "lower_mark_eV": -8.6, "upper_mark_eV": -0.9}, "N 2p": {"electrons_per_atom": 3.3, "centre_eV": -4.38, "lower_mark_eV": -9.1, "upper_mark_eV": -0.5}, "H 1s": {"electrons_per_atom": 0.7, "centre_eV": -5.18, "lower_mark_eV": -9.9, "upper_mark_eV": -1.9}, "Cl 3p": {"electrons_per_atom": 5.7, "centre_eV": -1.7, "lower_mark_eV": -3.4, "upper_mark_eV": -0.9}}, "shares_within_0.3_eV_of_the_valence_band_top_percent": {"N 2p": 92, "Cd 4d": 3, "Cl 3p": 2, "C 2p": 1, "O 2p": 1, "the rest": 3}, "shares_within_0.3_eV_of_the_conduction_band_bottom_percent": {"N 2p": 77, "C 2p": 1, "the rest": 23}, "shares_of_the_highest_filled_state_percent": {"N 2p": 95, "Cd 4d": 2, "C 2p": 1, "the rest": 2}, "shares_of_the_lowest_empty_state_percent": {"N 2p": 77, "the rest": 22}}, "ground_state": {"method": "r²SCAN+rVV10", "program": "our DFT code", "energy_above_hull_meV_per_atom": 289, "magnetic_order": "none"}, "run_times": {"this_property": ["Our DFT code, r²SCAN+rVV10 single point with density of states (65 atoms, 48 k-points, 280-point k-mesh for the density of states): 5.3 min on 16 vCPUs (AMD EPYC)."]}}